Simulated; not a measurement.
{"formula": "LaNi2Si2", "space_group": "P4/nmm", "property": "orbital make-up of the electronic states", "method": {"name": "r²SCAN, with Löwdin's projections of the states", "program": "our DFT code", "known_error": "In our tests on 61 crystals, our DFT code and VASP agreed within 0.05 eV on a centre and 1 point on a share nine times in ten, but another choice of orbitals often changes a share by 10 to 60% of itself, and typically moves a centre by 0.1 eV, or by 0.3 for an early metal's d and 0.7 for a metal's p."}, "notes": ["Our DFT code projects the states on free atoms' orbitals, made orthogonal by Löwdin's method, and our own script averages over energy, so counts and shares are approximate.", "A shell's centre is the mean energy of the middle 80% of its filled states, over all its element's atoms, and its marks are the means around their 10% and 90% points. Its count includes its share of the bonds, so a formally empty shell has one too.", "Energies are from the Fermi level, and states are counted down to −12 eV, or −17 for La 5d and Si 3p. A shell may have gaps between its marks, so its centre is a mean and needn't be a level. Weight in a distant band can pull a mark far out, and the centre too.", "Densities of states are of both spins, and are converged to about 5%, except beside narrow peaks and in dips. Those at the Fermi level are averaged over about 0.1 eV, so beside a steep edge they take in its tail.", "The rest of the states lies in shells that aren't named, such as most elements' outer s, or in no orbital, as between the atoms. Most metals' empty p shells aren't projected on, so their neighbours' counts and shares take in part of that weight.", "The d shell of La is wide enough to take in part of the neighbours' states, so its weight in the filled states and at the Fermi level can be too high.", "The f shell of La is empty in the free atom, so its count is mixed in from other states, and its weight in the filled states and at the Fermi level depends much on the projection."], "structure": {"origin_choice": 2, "cell": {"a": 4.07, "c": 9.712}, "sites": [["La", "2c", 0.25, 0.25, 0.2521], ["Ni", "2a", 0.75, 0.25, 0], ["Ni", "2c", 0.25, 0.25, 0.6212], ["Si", "2b", 0.75, 0.25, 0.5], ["Si", "2c", 0.25, 0.25, 0.8783]], "relaxed_in": "r²SCAN", "starting_structure": "a calculated one from the Alexandria database"}, "values": {"filled_shells": {"La 5d": {"electrons_per_atom": 2.4, "centre_eV": -2.89, "lower_mark_eV": -8.1, "upper_mark_eV": -0.4}, "La 4f": {"electrons_per_atom": 0.2, "centre_eV": -1.99, "lower_mark_eV": -5.3, "upper_mark_eV": -0.3}, "Ni 3d": {"electrons_per_atom": 8.8, "centre_eV": -2.2, "lower_mark_eV": -3.6, "upper_mark_eV": -1.0}, "Si 3p": {"electrons_per_atom": 3.0, "centre_eV": -3.25, "lower_mark_eV": -7.3, "upper_mark_eV": -0.6}}, "states_at_the_fermi_level_per_eV_per_atom": 0.64, "mean_states_per_eV_per_atom_in_ranges_from_the_fermi_level": {"−1.5 to 0 eV": 0.76, "−0.3 to 0 eV": 0.63, "0 to 0.3 eV": 0.53, "0 to 1.5 eV": 0.37}, "shares_at_the_fermi_level_percent": {"Ni 3d": 38, "Si 3p": 27, "La 5d": 24, "La 4f": 3, "the rest": 8}, "states_at_the_fermi_level_per_eV_per_atom_of_its_element": {"La 5d": 0.77, "La 4f": 0.082, "Ni 3d": 0.61, "Si 3p": 0.43}}, "ground_state": {"method": "r²SCAN", "program": "our DFT code", "energy_above_hull_meV_per_atom": 0, "magnetic_order": "none"}, "notes_on_the_results": {"notes": ["Within 1.5 eV of the Fermi level the density of states, per eV and atom and averaged over about 0.1 eV, is highest (1.07) at the lower end of that range. Within 1.5 eV of the Fermi level it is lowest (0.18) at the upper end of that range."]}, "run_times": {"this_property": ["Our DFT code, r²SCAN single point with density of states (10 atoms, 324 k-points, 1,792-point k-mesh for the density of states): 11 s on 16 vCPUs (AMD EPYC)."]}}